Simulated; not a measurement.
{"formula": "Zr3Co", "space_group": "Cmcm", "property": "phonon-limited electrical resistivity", "method": {"name": "An attempt at harmonic phonons and their coupling to each spin's electrons by linear response in PBEsol, without spin–orbit coupling", "program": "dft", "known_error": "It leaves out magnons and disorder of the spins, and in our tests it gave 0.24 to 0.79 times the measured resistivities of seven magnets that are ordered at 300 K, and Fe's current a polarisation of 21%, against 77% measured in a film (arXiv:2412.20531)."}, "notes": ["It's in PBEsol since we don't run r²SCAN's linear response on magnets.", "The remaining notes are on the crystal's structure and ground state.", "r²SCAN puts the magnetic metals Cr, Fe and Co too low in energy beside many of their compounds, so one that has been made can seem unstable, most of all where that element is among its competing phases.", "r²SCAN can give a metal moments that are too large, or that the real one lacks, and can choose the wrong order."], "caution": "The crystal's structure or ground state is in some doubt; see the notes after the results.", "values": {"resistivity_300K_microohm_cm": null}, "structure": {"cell": {"a": 3.201, "b": 10.823, "c": 9.206}, "sites": [["Zr", "4c", 0, 0.083, 0.25], ["Zr", "8f", 0, 0.3666, 0.0557], ["Co", "4c", 0, 0.7746, 0.25]], "relaxed_in": "r²SCAN", "starting_structure": "a measured one from the Crystallography Open Database"}, "ground_state": {"method": "r²SCAN", "program": "dft", "energy_above_hull_meV_per_atom": 24, "magnetic_order": "antiferromagnetic"}, "notes_on_the_results": {"notes": ["No value is given. PBEsol loses its moments, so the response would be of another state than the ground state's. Either state may be the real one.", "The remaining notes are on the crystal's structure and ground state.", "Learned potentials relaxed some other structures of this formula and put them higher, and DFT didn't calculate them, so one may still be lower."]}, "run_times": {"this_property": ["PBEsol single point, 2 runs (16 atoms): 21 s (32 k-points, spin-polarised) and 54 s (320 k-points) on 4 vCPUs (Intel Xeon).", "PBEsol single point (16 atoms, 320 k-points, spin-polarised): 21 s on 16 vCPUs (AMD EPYC).", "PBEsol relaxation (16 atoms, 120 k-points, 7 steps): 15 s on 16 vCPUs (AMD EPYC).", "Together these used 15 vCPU-minutes."]}}